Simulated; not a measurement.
{"formula": "Rb2Se3", "space_group": "Cmc2_1", "property": "lattice thermal conductivity", "of": {"temperature_K": 300}, "method": {"name": "the phonons' Boltzmann equation with three-phonon, four-phonon and isotope scattering, and wave-like tunnelling between branches, on forces from r²SCAN+rVV10", "program": "The DFT code, phono3py 4.13 and FourPhonon 1.3, with our own scripts for the force constants", "known_error": "In our test of r²SCAN near 300 K on 44 crystals that are bonded in three dimensions, it lay typically 13% above single crystals' measured values and 50% above polycrystals', and one in ten was off by a factor of 2."}, "notes": ["The conductivity is a mean over directions, for the perfect lattice as it is at 0 K, whether or not that survives to this temperature.", "The force constants were fitted to the forces in 142 randomly displaced supercells, with Born charges found by perturbation theory with r²SCAN.", "The strongest bonds set the cubic forces' share, which says little of a loosely held atom.", "The carriers' medians are weighted by the heat that each mode carries, and that of the free path needn't be the product of the other two. These medians follow whichever modes still carry the heat, so more scattering can raise them.", "Branches are counted from the lowest at each wavevector.", "The phonons' mesh has 810 wavevectors, and a listed mode's share of the heat is that of all its equivalent wavevectors together. The modes nearest Γ also stand for the longer waves that the mesh misses, so their shares, and those of the lowest frequencies, depend on the mesh.", "Tunnelling between branches is in the conductivity, and is left out of the shares of the heat and of the medians.", "An element's sites are numbered in the order in which the structure lists them.", "Wavevectors q are in the reciprocal axes of the conventional cell."], "caution": "The crystal's structure or ground state is in some doubt; see the notes after the results.", "values": {"conductivity_W_per_m_K": 0.7, "conductivity_by_axis_W_per_m_K": {"a": 0.78, "b": 0.69, "c": 0.63}, "isotopically_pure_conductivity_W_per_m_K": 0.7, "conductivity_in_100_nm_grains_W_per_m_K": 0.59, "conductivity_by_axis_within_one_100_nm_grain_W_per_m_K": {"a": 0.67, "b": 0.58, "c": 0.52}, "frequency_below_which_heat_is_carried_in_100_nm_grains_cm-1": {"50%": 31, "90%": 69}, "percent_of_heat_by_the_lowest_three_branches_in_100_nm_grains": 72, "lattice_thermal_diffusivity_mm2_per_s": 0.57, "isochoric_heat_capacity_MJ_per_m3_K": 1.22, "heat_carriers": {"median_free_path_nm": 11, "median_speed_km_per_s": 1.4, "median_lifetime_ps": 7.1, "percent_of_heat_capacity_that_carries_half_the_heat": 1.2}, "frequency_below_which_heat_is_carried_cm-1": {"50%": 27, "90%": 62}, "percent_of_heat_by_frequency_cm-1": {"0 to 10": 6, "10 to 20": 26, "20 to 30": 24, "30 to 40": 19, "40 to 50": 9, "50 to 60": 5, "60 to 70": 3, "70 to 80": 2, "80 to 90": 2, "over 90": 4}, "percent_of_heat_by_branch": {"1": 29, "2": 20, "3": 27, "4": 4, "5": 3, "6": 2, "7 to 30": 14}, "modes_that_carry_the_most_heat": [{"branch": 3, "at": "q = (1/9, 0, 0)", "equivalent_wavevectors": 2, "frequency_cm-1": 14, "speed_km_per_s": 2.8, "lifetime_ps": 45, "percent_of_heat": 3.0}, {"branch": 3, "at": "q = (0, 1/5, 1/9)", "equivalent_wavevectors": 4, "frequency_cm-1": 20, "speed_km_per_s": 2.6, "lifetime_ps": 23, "percent_of_heat": 2.7}, {"branch": 3, "at": "q = (0, 0, 1/9)", "equivalent_wavevectors": 2, "frequency_cm-1": 12, "speed_km_per_s": 2.5, "lifetime_ps": 45, "percent_of_heat": 2.4}, {"branch": 1, "at": "q = (0, 0, 1/9)", "equivalent_wavevectors": 2, "frequency_cm-1": 7, "speed_km_per_s": 1.5, "lifetime_ps": 120, "percent_of_heat": 2.1}, {"branch": 3, "at": "q = (1/9, 1/5, 1/9)", "equivalent_wavevectors": 8, "frequency_cm-1": 25, "speed_km_per_s": 2.7, "lifetime_ps": 8.4, "percent_of_heat": 1.8}, {"branch": 3, "at": "q = (0, 1/5, 0)", "equivalent_wavevectors": 2, "frequency_cm-1": 16, "speed_km_per_s": 2.6, "lifetime_ps": 23, "percent_of_heat": 1.8}, {"branch": 3, "at": "q = (1/9, 0, 1/9)", "equivalent_wavevectors": 4, "frequency_cm-1": 19, "speed_km_per_s": 2.8, "lifetime_ps": 14, "percent_of_heat": 1.7}, {"branch": 1, "at": "q = (1/9, 1/5, 0)", "equivalent_wavevectors": 4, "frequency_cm-1": 11, "speed_km_per_s": 1.4, "lifetime_ps": 46, "percent_of_heat": 1.7}], "heat_capacity_weighted_anharmonic_linewidth_percent_of_frequency": 3.7, "cubic_forces_at_classical_thermal_displacements_percent_of_harmonic": 27, "four_phonon_percent_of_heat_carrying_phonons_scattering": 10, "tunnelling_percent_of_conductivity": 16}, "structure": {"cell": {"a": 7.766, "b": 10.853, "c": 7.838}, "sites": [["Rb", "4a", 0, 0.0802, 0], ["Rb", "4a", 0, 0.402, 0.2209], ["Se", "4a", 0, 0.2893, 0.6699], ["Se", "8b", 0.2411, 0.3377, 0.8473]], "relaxed_in": "r²SCAN+rVV10", "starting_structure": "a measured one from the Crystallography Open Database"}, "ground_state": {"method": "r²SCAN+rVV10", "program": "dft", "energy_above_hull_meV_per_atom": 0, "magnetic_order": "none"}, "notes_on_the_results": {"notes": ["The conductivity would be 11% higher without four-phonon scattering, and unchanged in the relaxation-time approximation.", "Our own correction for the longest sound waves, which phono3py's mesh samples poorly, gives 10% of the conductivity.", "The grains' walls are taken to scatter every phonon. The conductivity in grains includes 0.11 W/(m K) of tunnelling, which was calculated again with the walls' scattering added to the modes' widths. The values by axis within one grain include tunnelling.", "Tunnelling isn't calculated again for the mean values without four-phonon scattering and with one isotope of each element, but is held at 0.11 W/(m K).", "By the fitted force constants, the lowest optical mode at Γ is 41 cm⁻¹, moving the atoms mostly along b, with 57% of its kinetic energy on Se (43% on Se2 and 15% on Se1) and 43% on Rb (23% on Rb1 and 19% on Rb2); and the lowest mode of the waves that double the cell, at q = (1/2, 1/2, 0), is 28 cm⁻¹, with 56% of its kinetic energy on Se (38% on Se2 and 18% on Se1) and 44% on Rb (30% on Rb2 and 14% on Rb1). Under 40 cm⁻¹ the fit can be off by tens of cm⁻¹, and can hide a weak instability. A mode can be low because its atoms are heavy, so these shares needn't show which atom is held most loosely.", "A separate calculation of its harmonic spectrum, by frozen waves, found no imaginary mode at its own wavevectors.", "The remaining notes are on the crystal's structure and ground state.", "At its size, the gap in r²SCAN+rVV10 is typically 20 to 40% too narrow, by our tests, and can be under half the real one."]}, "run_times": {"this_property": ["Drawing of randomly displaced supercells: 2 s on 4 vCPUs (AMD EPYC).", "r²SCAN+rVV10 single point, 146 runs: from 7 s (30 atoms, 2×2×2 k-mesh) to 48 s (50 atoms, 18 k-points) on 16 vCPUs, summing to 37 min.", "r²SCAN DFPT permittivity and Born charges with their ground state (10 atoms, 72 k-points, further k-points of its own for the field's response): 48 s on 16 vCPUs (AMD EPYC).", "phono3py and FourPhonon, phonon Boltzmann transport with three-phonon scattering and randomly sampled four-phonon processes, after a fit of force constants to given forces (10 atoms, 810 three-phonon q-points): 2.5 min on 16 vCPUs (AMD EPYC).", "Together these used 11 vCPU-hours."]}}